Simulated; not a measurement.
{"formula": "Ba2SnS3F2", "space_group": "Pnma", "property": "band gap under pressure", "method": {"name": "r²SCAN, from cells of slightly less and more volume with the shape and atoms relaxed, at 0 K", "program": "dft", "known_error": "In our tests of r²SCAN on nine mostly stiff crystals without moments, the gap's dE/d ln V was on average 1.0 eV from the measured one and its dE/dP 7 meV per GPa, though a soft crystal's error per GPa can be many times that."}, "notes": ["The slopes leave out spin–orbit coupling, which can change them.", "The remaining notes are on the crystal's structure and ground state.", "The gap in r²SCAN is typically 20 to 30% too narrow, by our tests."], "caution": "Some of these results are doubtful; see the notes after them.", "structure": {"cell": {"a": 6.255, "b": 19.333, "c": 6.361}, "sites": [["Ba", "8d", 0.247, 0.076, -0.0025], ["Sn", "4c", 0.3431, 0.25, 0.5838], ["S", "4c", 0.2368, 0.25, 0.9584], ["S", "8d", 0.2568, 0.6373, -0.0159], ["F", "8d", 0.0009, 0.4993, 0.2528]], "relaxed_in": "r²SCAN", "starting_structure": "a measured one from the Crystallography Open Database"}, "values": {"gap_slope_with_pressure_meV_per_GPa": 5.6, "gap_slope_with_log_volume_eV": -0.24, "least_direct_gap_slope_with_log_volume_eV": -0.24, "hydrostatic_bulk_modulus_GPa": 42.7}, "ground_state": {"method": "r²SCAN", "program": "dft", "energy_above_hull_meV_per_atom": 0, "band_gap_eV": 2.79, "band_gap_with_spin_orbit_eV": 2.75, "magnetic_order": "none"}, "notes_on_the_results": {"notes": ["With 2% less and more volume (steps of 0.02 in ln V), and the shape and atoms relaxed, the pressure changes by +0.90 and −0.81 GPa, which is a bulk modulus of 42.7 GPa. Each 1% of volume changes a by 0.32%, b by 0.20% and c by 0.48%.", "The r²SCAN gap changes by +4 meV when squeezed and by −6 meV when stretched, so dE/d ln V is −0.24 eV and dE/dP is 5.6 meV per GPa.", "The gap stays direct, so the least direct gap has nearly the same slope.", "A slope of under 1 eV in the volume is within the method's error, so even its sign is unsure."]}, "run_times": {"this_property": ["r²SCAN relaxation in a fixed cell, 6 runs (32 atoms, 50 k-points): from 33 s (3 steps) to 57 s (5 steps) on 16 vCPUs (AMD EPYC), summing to 4.8 min.", "r²SCAN single point with band energies, 3 runs (32 atoms, 12 k-points, bands at 25 k-points): 19 to 20 s each on 16 vCPUs (AMD EPYC), summing to 58 s.", "Together these used 92 vCPU-minutes."]}}